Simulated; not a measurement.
{"material": "amorphous Hf₀.₆Sr₀.₄O₁.₆ on 4H-SiC", "family": "amorphous insulators on GaN and silicon carbide", "design": {"channel": "4H-SiC", "host": "Hf", "guest": "Sr", "share": 0.4, "nitrogen": 0}, "what": "one periodic stack of amorphous Hf₀.₆Sr₀.₄O₁.₆ and 4H-SiC(0001), with two interfaces", "formula": "Hf21Sr14C120H24O68Si120", "method": "Quenched from the melt with the learned potential PET-MAD, and partly relaxed in r²SCAN with the channel's inner planes held. The barriers use this stack's line-up, HSE06 edges for the channel, and dielectric-dependent PBE0 edges for the vibrating glass. The channel is two mirrored halves, whose backs are capped with hydrogen and face each other across a gap.", "check_against_measurements": {"summary": "Barriers for holes were compared with 18 photoemission values from three groups, mostly of simple oxides on GaN. A change of insulator within one group's values was 0.63 eV off, against 1.03 eV for predicting no change, but among the metal oxides alone it was hardly better than predicting no change. Barriers for electrons failed the same check (1.6 eV off, no better than no change), and oxynitrides, the interface's own dipole and the other properties are unchecked.", "properties": {"barrier for holes": {"bar": "missed, with an error in a change of 0.63 eV, where 0.5 was allowed and predicting no change gives 1.03", "least_change_taken_as_resolved": "0.65 eV"}}, "failed": {"barrier for electrons": "an error in a change of 1.63 eV, against a bar of 0.50 and 1.60 for predicting no change"}}, "known_limit": "Against 12 measured cases on GaN and SiC, ten of this method's conduction edges were within about 0.8 eV, as often high as low. MgO's was about 3 eV too low, and that of an oxide of Al and Ti 1.5 eV too high. So a change in the barrier for electrons between insulators was no better than predicting none.", "caveats": ["By our own rule, a cell is partly crystallised if its cations' strongest Bragg peak is over half a perfect crystal's. Glassy ones have 0.15 to 0.4 of it, and some lie between.", "The hybrid's gaps of these glasses can miss those of real films by about 2 eV either way. Silica's is 9.9 eV against a measured 8.9 (Afanas'ev and Stesmans, 2000), and MgO's barriers on GaN are 2.3 eV for holes and 0.1 for electrons, against a measured 1.2 and 2.8 (Supardan and colleagues, 2019)."], "against_photoemission": "This very pair wasn't compared. In the check's HfO₂ on 4H-SiC, the insulator's conduction edge over the channel's valence edge is 0.23 eV above one group's measured value, and the barrier for holes is 0.57 eV above one group's measured value. This design may miss by another amount.", "quench_ps": 13.8, "partly_crystallised": false, "strongest_bragg_peak_of_the_cations": 0.347, "barriers_ev": {"electrons": -0.158, "holes": 2.94}, "r2scan_gap_at_one_k_point_ev": 2.453, "largest_force_left_ev_angstrom": 0.13, "structure_from_learned_potential": {"lattice_angstrom": [[9.228, 5.328, 0.0], [-9.228, 5.328, 0.0], [0.0, 0.0, 45.101]], "sites_fractional": [["Si", 0.9909, 0.4913, 0.609], ["Si", 0.1678, 0.828, 0.608], ["Si", 0.9973, 0.9988, 0.6059], ["Si", 0.1631, 0.3309, 0.607], ["Si", 0.3336, 0.6645, 0.6079], ["Si", 0.3284, 0.1634, 0.6073], ["Si", 0.4942, 0.4967, 0.61], ["Si", 0.6681, 0.8361, 0.6089], ["Si", 0.498, 0.9967, 0.6077], ["Si", 0.6629, 0.3291, 0.6085], ["Si", 0.8349, 0.669, 0.6086], ["Si", 0.8302, 0.1637, 0.6066], ["C", 0.1616, 0.6583, 0.5945], ["C", 0.3321, 0.9983, 0.5938], ["C", 0.1649, 0.1652, 0.5931], ["C", 0.3315, 0.497, 0.5938], ["C", 0.5003, 0.8325, 0.5939], ["C", 0.4975, 0.3314, 0.595], ["C", 0.664, 0.6655, 0.5956], ["C", 0.8312, 0.9992, 0.5928], ["C", 0.6645, 0.1651, 0.5938], ["C", 0.829, 0.4975, 0.5947], ["C", 0.0013, 0.8328, 0.5937], ["C", 0.9961, 0.3302, 0.5937], ["Si", 0.1652, 0.6646, 0.5524], ["Si", 0.333, 0.9997, 0.5519], ["Si", 0.1667, 0.1665, 0.5515], ["Si", 0.3334, 0.4997, 0.5521], ["Si", 0.5002, 0.8332, 0.5521], ["Si", 0.4998, 0.3334, 0.5524], ["Si", 0.6657, 0.6663, 0.5528], ["Si", 0.8325, 0.9996, 0.5514], ["Si", 0.6662, 0.1665, 0.5518], ["Si", 0.8326, 0.4997, 0.5523], ["Si", 0.0003, 0.833, 0.5519], ["Si", 0.9995, 0.3333, 0.5518], ["C", 0.1667, 0.5, 0.538], ["C", 0.3333, 0.8333, 0.538], ["C", 0.1667, 1.0, 0.538], ["C", 0.3333, 0.3333, 0.538], ["C", 0.5, 0.6667, 0.538], ["C", 0.5, 0.1667, 0.538], ["C", 0.6667, 0.5, 0.538], ["C", 0.8333, 0.8333, 0.538], ["C", 0.6667, 1.0, 0.538], ["C", 0.8333, 0.3333, 0.538], ["C", 0.0, 0.6667, 0.538], ["C", 0.0, 0.1667, 0.538], ["Si", 0.1667, 0.5, 0.496], ["Si", 0.3333, 0.8333, 0.496], ["Si", 0.1667, 1.0, 0.496], ["Si", 0.3333, 0.3333, 0.496], ["Si", 0.5, 0.6667, 0.496], ["Si", 0.5, 0.1667, 0.496], ["Si", 0.6667, 0.5, 0.496], ["Si", 0.8333, 0.8333, 0.496], ["Si", 0.6667, 1.0, 0.496], ["Si", 0.8333, 0.3333, 0.496], ["Si", 0.0, 0.6667, 0.496], ["Si", 0.0, 0.1667, 0.496], ["C", 0.1667, 0.6667, 0.482], ["C", 0.3333, 0.0, 0.482], ["C", 0.1667, 0.1667, 0.482], ["C", 0.3333, 0.5, 0.482], ["C", 0.5, 0.8333, 0.482], ["C", 0.5, 0.3333, 0.482], ["C", 0.6667, 0.6667, 0.482], ["C", 0.8333, 0.0, 0.482], ["C", 0.6667, 0.1667, 0.482], ["C", 0.8333, 0.5, 0.482], ["C", 0.0, 0.8333, 0.482], ["C", 0.0, 0.3333, 0.482], ["Si", 0.1667, 0.6667, 0.4401], ["Si", 0.3333, 0.0, 0.4401], ["Si", 0.1667, 0.1667, 0.4401], ["Si", 0.3333, 0.5, 0.4401], ["Si", 0.5, 0.8333, 0.4401], ["Si", 0.5, 0.3333, 0.4401], ["Si", 0.6667, 0.6667, 0.4401], ["Si", 0.8333, 0.0, 0.4401], ["Si", 0.6667, 0.1667, 0.4401], ["Si", 0.8333, 0.5, 0.4401], ["Si", 0.0, 0.8333, 0.4401], ["Si", 0.0, 0.3333, 0.4401], ["C", 1.0, 0.5, 0.4263], ["C", 0.1667, 0.8333, 0.4263], ["C", 0.0, 0.0, 0.4263], ["C", 0.1667, 0.3333, 0.4263], ["C", 0.3333, 0.6667, 0.4263], ["C", 0.3333, 0.1667, 0.4263], ["C", 0.5, 0.5, 0.4263], ["C", 0.6667, 0.8333, 0.4263], ["C", 0.5, 1.0, 0.4263], ["C", 0.6667, 0.3333, 0.4263], ["C", 0.8333, 0.6667, 0.4263], ["C", 0.8333, 0.1667, 0.4263], ["Si", 1.0, 0.5, 0.3843], ["Si", 0.1667, 0.8333, 0.3843], ["Si", 0.0, 0.0, 0.3843], ["Si", 0.1667, 0.3333, 0.3843], ["Si", 0.3333, 0.6667, 0.3843], ["Si", 0.3333, 0.1667, 0.3843], ["Si", 0.5, 0.5, 0.3843], ["Si", 0.6667, 0.8333, 0.3843], ["Si", 0.5, 1.0, 0.3843], ["Si", 0.6667, 0.3333, 0.3843], ["Si", 0.8333, 0.6667, 0.3843], ["Si", 0.8333, 0.1667, 0.3843], ["C", 0.1667, 0.6667, 0.3703], ["C", 0.3333, 0.0, 0.3703], ["C", 0.1667, 0.1667, 0.3703], ["C", 0.3333, 0.5, 0.3703], ["C", 0.5, 0.8333, 0.3703], ["C", 0.5, 0.3333, 0.3703], ["C", 0.6667, 0.6667, 0.3703], ["C", 0.8333, 0.0, 0.3703], ["C", 0.6667, 0.1667, 0.3703], ["C", 0.8333, 0.5, 0.3703], ["C", 0.0, 0.8333, 0.3703], ["C", 0.0, 0.3333, 0.3703], ["H", 0.1667, 0.6667, 0.3466], ["H", 0.3333, 0.0, 0.3466], ["H", 0.1667, 0.1667, 0.3466], ["H", 0.3333, 0.5, 0.3466], ["H", 0.5, 0.8333, 0.3466], ["H", 0.5, 0.3333, 0.3466], ["H", 0.6667, 0.6667, 0.3466], ["H", 0.8333, 0.0, 0.3466], ["H", 0.6667, 0.1667, 0.3466], ["H", 0.8333, 0.5, 0.3466], ["H", 0.0, 0.8333, 0.3466], ["H", 0.0, 0.3333, 0.3466], ["Si", 0.0032, 0.5029, 0.002], ["Si", 0.1651, 0.8342, 0.0002], ["Si", 0.997, 0.999, 0.9987], ["Si", 0.1656, 0.3342, 0.999], ["Si", 0.3319, 0.6666, 0.9986], ["Si", 0.3316, 0.1648, 0.0005], ["Si", 0.5, 0.5001, 0.0], ["Si", 0.6684, 0.8391, 0.9985], ["Si", 0.4986, 0.003, 0.9997], ["Si", 0.6671, 0.3349, 0.0018], ["Si", 0.8359, 0.6681, 0.0], ["Si", 0.8356, 0.1745, 0.9989], ["C", 0.1689, 0.6696, 0.0142], ["C", 0.3317, 0.0001, 0.0144], ["C", 0.1652, 0.167, 0.0127], ["C", 0.3335, 0.5008, 0.0132], ["C", 0.4986, 0.8342, 0.0127], ["C", 0.4989, 0.3334, 0.0142], ["C", 0.6676, 0.6689, 0.0127], ["C", 0.834, 0.0045, 0.0132], ["C", 0.666, 0.1681, 0.014], ["C", 0.8342, 0.5012, 0.0144], ["C", 0.9993, 0.8344, 0.0141], ["C", 0.0026, 0.3363, 0.0145], ["Si", 0.1677, 0.6675, 0.0559], ["Si", 0.333, 0.9999, 0.0559], ["Si", 0.1659, 0.1666, 0.0552], ["Si", 0.3332, 0.5003, 0.0554], ["Si", 0.4996, 0.8333, 0.0551], ["Si", 0.4996, 0.3332, 0.0561], ["Si", 0.6669, 0.6675, 0.0553], ["Si", 0.8335, 0.0008, 0.0551], ["Si", 0.6665, 0.1665, 0.0558], ["Si", 0.8335, 0.5003, 0.0562], ["Si", 0.9997, 0.8337, 0.0557], ["Si", 0.0006, 0.3334, 0.0559], ["C", 0.1667, 0.5, 0.0697], ["C", 0.3333, 0.8333, 0.0697], ["C", 0.1667, 1.0, 0.0697], ["C", 0.3333, 0.3333, 0.0697], ["C", 0.5, 0.6667, 0.0697], ["C", 0.5, 0.1667, 0.0697], ["C", 0.6667, 0.5, 0.0697], ["C", 0.8333, 0.8333, 0.0697], ["C", 0.6667, 1.0, 0.0697], ["C", 0.8333, 0.3333, 0.0697], ["C", 0.0, 0.6667, 0.0697], ["C", 0.0, 0.1667, 0.0697], ["Si", 0.1667, 0.5, 0.1117], ["Si", 0.3333, 0.8333, 0.1117], ["Si", 0.1667, 1.0, 0.1117], ["Si", 0.3333, 0.3333, 0.1117], ["Si", 0.5, 0.6667, 0.1117], ["Si", 0.5, 0.1667, 0.1117], ["Si", 0.6667, 0.5, 0.1117], ["Si", 0.8333, 0.8333, 0.1117], ["Si", 0.6667, 1.0, 0.1117], ["Si", 0.8333, 0.3333, 0.1117], ["Si", 0.0, 0.6667, 0.1117], ["Si", 0.0, 0.1667, 0.1117], ["C", 0.1667, 0.6667, 0.1256], ["C", 0.3333, 0.0, 0.1256], ["C", 0.1667, 0.1667, 0.1256], ["C", 0.3333, 0.5, 0.1256], ["C", 0.5, 0.8333, 0.1256], ["C", 0.5, 0.3333, 0.1256], ["C", 0.6667, 0.6667, 0.1256], ["C", 0.8333, 0.0, 0.1256], ["C", 0.6667, 0.1667, 0.1256], ["C", 0.8333, 0.5, 0.1256], ["C", 0.0, 0.8333, 0.1256], ["C", 0.0, 0.3333, 0.1256], ["Si", 0.1667, 0.6667, 0.1675], ["Si", 0.3333, 0.0, 0.1675], ["Si", 0.1667, 0.1667, 0.1675], ["Si", 0.3333, 0.5, 0.1675], ["Si", 0.5, 0.8333, 0.1675], ["Si", 0.5, 0.3333, 0.1675], ["Si", 0.6667, 0.6667, 0.1675], ["Si", 0.8333, 0.0, 0.1675], ["Si", 0.6667, 0.1667, 0.1675], ["Si", 0.8333, 0.5, 0.1675], ["Si", 0.0, 0.8333, 0.1675], ["Si", 0.0, 0.3333, 0.1675], ["C", 1.0, 0.5, 0.1813], ["C", 0.1667, 0.8333, 0.1813], ["C", 0.0, 0.0, 0.1813], ["C", 0.1667, 0.3333, 0.1813], ["C", 0.3333, 0.6667, 0.1813], ["C", 0.3333, 0.1667, 0.1813], ["C", 0.5, 0.5, 0.1813], ["C", 0.6667, 0.8333, 0.1813], ["C", 0.5, 1.0, 0.1813], ["C", 0.6667, 0.3333, 0.1813], ["C", 0.8333, 0.6667, 0.1813], ["C", 0.8333, 0.1667, 0.1813], ["Si", 1.0, 0.5, 0.2233], ["Si", 0.1667, 0.8333, 0.2233], ["Si", 0.0, 0.0, 0.2233], ["Si", 0.1667, 0.3333, 0.2233], ["Si", 0.3333, 0.6667, 0.2233], ["Si", 0.3333, 0.1667, 0.2233], ["Si", 0.5, 0.5, 0.2233], ["Si", 0.6667, 0.8333, 0.2233], ["Si", 0.5, 1.0, 0.2233], ["Si", 0.6667, 0.3333, 0.2233], ["Si", 0.8333, 0.6667, 0.2233], ["Si", 0.8333, 0.1667, 0.2233], ["C", 0.1667, 0.6667, 0.2373], ["C", 0.3333, 0.0, 0.2373], ["C", 0.1667, 0.1667, 0.2373], ["C", 0.3333, 0.5, 0.2373], ["C", 0.5, 0.8333, 0.2373], ["C", 0.5, 0.3333, 0.2373], ["C", 0.6667, 0.6667, 0.2373], ["C", 0.8333, 0.0, 0.2373], ["C", 0.6667, 0.1667, 0.2373], ["C", 0.8333, 0.5, 0.2373], ["C", 0.0, 0.8333, 0.2373], ["C", 0.0, 0.3333, 0.2373], ["H", 0.1667, 0.6667, 0.261], ["H", 0.3333, 0.0, 0.261], ["H", 0.1667, 0.1667, 0.261], ["H", 0.3333, 0.5, 0.261], ["H", 0.5, 0.8333, 0.261], ["H", 0.5, 0.3333, 0.261], ["H", 0.6667, 0.6667, 0.261], ["H", 0.8333, 0.0, 0.261], ["H", 0.6667, 0.1667, 0.261], ["H", 0.8333, 0.5, 0.261], ["H", 0.0, 0.8333, 0.261], ["H", 0.0, 0.3333, 0.261], ["O", 0.412, 0.1473, 0.9104], ["O", 0.4969, 0.4862, 0.9634], ["O", 0.5683, 0.6053, 0.7834], ["Hf", 0.855, 0.0202, 0.6722], ["Sr", 0.5031, 0.6897, 0.6811], ["Sr", 0.6926, 0.0384, 0.93], ["O", 0.6681, 0.846, 0.9627], ["O", 0.9035, 0.7438, 0.7194], ["O", 0.8165, 0.8688, 0.902], ["O", 0.1553, 0.3212, 0.6429], ["O", 0.5831, 0.3278, 0.7919], ["O", 0.4987, 0.0031, 0.6439], ["O", 0.1408, 0.6537, 0.8431], ["O", 0.3218, 0.1637, 0.6446], ["O", 0.5692, 0.4425, 0.8468], ["O", 0.3883, 0.2344, 0.7019], ["Sr", 0.9836, 0.1313, 0.7453], ["O", 0.0103, 0.5115, 0.9654], ["Hf", 0.1589, 0.4873, 0.936], ["O", 0.2657, 0.0931, 0.8095], ["O", 0.1635, 0.8357, 0.964], ["O", 0.3072, 0.2472, 0.8632], ["O", 0.8384, 0.1987, 0.9639], ["O", 0.4541, 0.7813, 0.7447], ["Sr", 0.5296, 0.6752, 0.9276], ["O", 0.5789, 0.5653, 0.7212], ["O", 0.6592, 0.3148, 0.6458], ["O", 0.4242, 0.8778, 0.9102], ["O", 0.6801, 0.3478, 0.9052], ["O", 0.0439, 0.5945, 0.7836], ["O", 0.4416, 0.0891, 0.7546], ["O", 0.2255, 0.4072, 0.8369], ["Hf", 0.8214, 0.1583, 0.8181], ["O", 0.1425, 0.8526, 0.7564], ["O", 0.1798, 0.8207, 0.6434], ["Sr", 0.3508, 0.4722, 0.7496], ["O", 0.0703, 0.1001, 0.6954], ["Hf", 0.6668, 0.5303, 0.8066], ["O", 0.8616, 0.1775, 0.701], ["O", 0.5185, 0.1236, 0.8458], ["O", 0.7991, 0.5992, 0.7682], ["Sr", 0.8986, 0.5317, 0.8674], ["Hf", 0.1128, 0.5016, 0.8161], ["Sr", 0.0767, 0.8256, 0.8116], ["Hf", 0.163, 0.1803, 0.8297], ["O", 0.8249, 0.1605, 0.6441], ["Sr", 0.3903, 0.8343, 0.8603], ["O", 0.6658, 0.1049, 0.7895], ["O", 0.3167, 0.6491, 0.9617], ["O", 0.7243, 0.978, 0.8429], ["Hf", 0.3209, 0.9563, 0.9329], ["O", 0.2695, 0.4477, 0.6989], ["O", 0.1614, 0.3424, 0.9624], ["O", 0.8473, 0.6794, 0.6444], ["Hf", 0.9578, 0.8379, 0.9307], ["O", 0.8227, 0.6968, 0.8339], ["O", 0.9867, 0.454, 0.911], ["O", 0.2869, 0.9497, 0.6987], ["O", 0.7453, 0.8752, 0.705], ["Hf", 0.4658, 0.1098, 0.8013], ["O", 0.9625, 0.4604, 0.6458], ["Sr", 0.0408, 0.8621, 0.675], ["O", 0.9954, 0.9979, 0.8438], ["Sr", 0.5611, 0.8108, 0.799], ["Hf", 0.2631, 0.054, 0.7355], ["O", 0.8696, 0.6402, 0.9098], ["O", 0.8994, 0.358, 0.8318], ["Hf", 0.7898, 0.8419, 0.8589], ["Hf", 0.4337, 0.0993, 0.6725], ["O", 0.3621, 0.8846, 0.8016], ["Sr", 0.1644, 0.6148, 0.6759], ["O", 0.4918, 0.0103, 0.9636], ["Hf", 0.5081, 0.2651, 0.8736], ["Hf", 0.9685, 0.6223, 0.7416], ["Sr", 0.6021, 0.3452, 0.738], ["Hf", 0.2745, 0.7474, 0.7639], ["O", 0.4827, 0.4317, 0.9034], ["O", 0.8549, 0.4596, 0.7092], ["O", 0.0125, 0.2102, 0.801], ["Sr", 0.682, 0.5193, 0.6761], ["O", 0.6157, 0.1855, 0.6974], ["O", 0.6874, 0.8591, 0.6454], ["O", 0.3462, 0.668, 0.6433], ["O", 0.9908, 0.982, 0.9628], ["O", 0.6691, 0.3506, 0.9644], ["Hf", 0.7363, 0.7361, 0.7421], ["Hf", 0.4964, 0.3229, 0.9389], ["O", 0.2241, 0.199, 0.7532], ["O", 0.3408, 0.1634, 0.9638], ["Hf", 0.2458, 0.2812, 0.6773], ["O", 0.4841, 0.4876, 0.6466], ["O", 0.5487, 0.6938, 0.8592], ["Sr", 0.6327, 0.0195, 0.7343], ["O", 0.2909, 0.5277, 0.9001], ["O", 0.2871, 0.5951, 0.7887], ["O", 0.8485, 0.6616, 0.9634], ["Hf", 0.8114, 0.302, 0.6758], ["O", 0.7762, 0.9101, 0.7663], ["Hf", 0.393, 0.4795, 0.8679], ["O", 0.1373, 0.9032, 0.9093], ["O", 0.1523, 0.6327, 0.7288], ["O", 0.9872, 0.0036, 0.642], ["Hf", 0.8467, 0.4836, 0.9361]]}, "structure_after_r2scan": {"lattice_angstrom": [[9.228, 5.328, 0.0], [-9.228, 5.328, 0.0], [0.0, 0.0, 45.101]], "sites_fractional": [["Si", 0.993, 0.4933, 0.608], ["Si", 0.1691, 0.8266, 0.6079], ["Si", 0.9994, 0.9998, 0.6055], ["Si", 0.1639, 0.3323, 0.6069], ["Si", 0.3376, 0.6663, 0.6079], ["Si", 0.3293, 0.1634, 0.6069], ["Si", 0.4934, 0.4958, 0.6099], ["Si", 0.6707, 0.8382, 0.6095], ["Si", 0.4987, 0.9977, 0.6076], ["Si", 0.6641, 0.3304, 0.6081], ["Si", 0.8369, 0.6705, 0.6089], ["Si", 0.8314, 0.165, 0.6063], ["C", 0.1646, 0.6589, 0.5942], ["C", 0.3325, 0.9981, 0.5938], ["C", 0.1662, 0.1667, 0.5931], ["C", 0.3323, 0.4977, 0.5937], ["C", 0.5028, 0.8345, 0.5941], ["C", 0.4984, 0.3318, 0.5948], ["C", 0.6646, 0.6659, 0.5963], ["C", 0.8328, 0.0002, 0.5929], ["C", 0.6654, 0.1658, 0.5938], ["C", 0.83, 0.4991, 0.5946], ["C", 0.0028, 0.8334, 0.5937], ["C", 0.9971, 0.331, 0.5934], ["Si", 0.1659, 0.6646, 0.5522], ["Si", 0.333, 0.9995, 0.5519], ["Si", 0.1669, 0.1668, 0.5514], ["Si", 0.3335, 0.4997, 0.552], ["Si", 0.5009, 0.8336, 0.5522], ["Si", 0.5, 0.3335, 0.5523], ["Si", 0.6657, 0.6664, 0.553], ["Si", 0.8326, 0.9997, 0.5514], ["Si", 0.6663, 0.1665, 0.5518], ["Si", 0.8326, 0.4999, 0.5522], ["Si", 0.0007, 0.8331, 0.552], ["Si", 0.9997, 0.3332, 0.5516], ["C", 0.1667, 0.5, 0.538], ["C", 0.3333, 0.8333, 0.538], ["C", 0.1667, 1.0, 0.538], ["C", 0.3333, 0.3333, 0.538], ["C", 0.5, 0.6667, 0.538], ["C", 0.5, 0.1667, 0.538], ["C", 0.6667, 0.5, 0.538], ["C", 0.8333, 0.8333, 0.538], ["C", 0.6667, 1.0, 0.538], ["C", 0.8333, 0.3333, 0.538], ["C", 0.0, 0.6667, 0.538], ["C", 0.0, 0.1667, 0.538], ["Si", 0.1667, 0.5, 0.496], ["Si", 0.3333, 0.8333, 0.496], ["Si", 0.1667, 1.0, 0.496], ["Si", 0.3333, 0.3333, 0.496], ["Si", 0.5, 0.6667, 0.496], ["Si", 0.5, 0.1667, 0.496], ["Si", 0.6667, 0.5, 0.496], ["Si", 0.8333, 0.8333, 0.496], ["Si", 0.6667, 1.0, 0.496], ["Si", 0.8333, 0.3333, 0.496], ["Si", 0.0, 0.6667, 0.496], ["Si", 0.0, 0.1667, 0.496], ["C", 0.1667, 0.6667, 0.482], ["C", 0.3333, 0.0, 0.482], ["C", 0.1667, 0.1667, 0.482], ["C", 0.3333, 0.5, 0.482], ["C", 0.5, 0.8333, 0.482], ["C", 0.5, 0.3333, 0.482], ["C", 0.6667, 0.6667, 0.482], ["C", 0.8333, 0.0, 0.482], ["C", 0.6667, 0.1667, 0.482], ["C", 0.8333, 0.5, 0.482], ["C", 0.0, 0.8333, 0.482], ["C", 0.0, 0.3333, 0.482], ["Si", 0.1667, 0.6667, 0.4401], ["Si", 0.3333, 0.0, 0.4401], ["Si", 0.1667, 0.1667, 0.4401], ["Si", 0.3333, 0.5, 0.4401], ["Si", 0.5, 0.8333, 0.4401], ["Si", 0.5, 0.3333, 0.4401], ["Si", 0.6667, 0.6667, 0.4401], ["Si", 0.8333, 0.0, 0.4401], ["Si", 0.6667, 0.1667, 0.4401], ["Si", 0.8333, 0.5, 0.4401], ["Si", 0.0, 0.8333, 0.4401], ["Si", 0.0, 0.3333, 0.4401], ["C", 1.0, 0.5, 0.4263], ["C", 0.1667, 0.8333, 0.4263], ["C", 0.0, 0.0, 0.4263], ["C", 0.1667, 0.3333, 0.4263], ["C", 0.3333, 0.6667, 0.4263], ["C", 0.3333, 0.1667, 0.4263], ["C", 0.5, 0.5, 0.4263], ["C", 0.6667, 0.8333, 0.4263], ["C", 0.5, 1.0, 0.4263], ["C", 0.6667, 0.3333, 0.4263], ["C", 0.8333, 0.6667, 0.4263], ["C", 0.8333, 0.1667, 0.4263], ["Si", 1.0, 0.5, 0.3843], ["Si", 0.1667, 0.8333, 0.3843], ["Si", 0.0, 0.0, 0.3843], ["Si", 0.1667, 0.3333, 0.3843], ["Si", 0.3333, 0.6667, 0.3843], ["Si", 0.3333, 0.1667, 0.3843], ["Si", 0.5, 0.5, 0.3843], ["Si", 0.6667, 0.8333, 0.3843], ["Si", 0.5, 1.0, 0.3843], ["Si", 0.6667, 0.3333, 0.3843], ["Si", 0.8333, 0.6667, 0.3843], ["Si", 0.8333, 0.1667, 0.3843], ["C", 0.1667, 0.6667, 0.3703], ["C", 0.3333, 0.0, 0.3703], ["C", 0.1667, 0.1667, 0.3703], ["C", 0.3333, 0.5, 0.3703], ["C", 0.5, 0.8333, 0.3703], ["C", 0.5, 0.3333, 0.3703], ["C", 0.6667, 0.6667, 0.3703], ["C", 0.8333, 0.0, 0.3703], ["C", 0.6667, 0.1667, 0.3703], ["C", 0.8333, 0.5, 0.3703], ["C", 0.0, 0.8333, 0.3703], ["C", 0.0, 0.3333, 0.3703], ["H", 0.1667, 0.6667, 0.3466], ["H", 0.3333, 0.0, 0.3466], ["H", 0.1667, 0.1667, 0.3466], ["H", 0.3333, 0.5, 0.3466], ["H", 0.5, 0.8333, 0.3466], ["H", 0.5, 0.3333, 0.3466], ["H", 0.6667, 0.6667, 0.3466], ["H", 0.8333, 0.0, 0.3466], ["H", 0.6667, 0.1667, 0.3466], ["H", 0.8333, 0.5, 0.3466], ["H", 0.0, 0.8333, 0.3466], ["H", 0.0, 0.3333, 0.3466], ["Si", 0.004, 0.5023, 0.002], ["Si", 0.1653, 0.8339, 0.9999], ["Si", 0.9972, 0.998, 0.9986], ["Si", 0.1659, 0.333, 0.9994], ["Si", 0.3326, 0.6662, 0.999], ["Si", 0.3316, 0.1641, 0.0006], ["Si", 0.4998, 0.4999, 0.0003], ["Si", 0.6689, 0.8391, 0.9985], ["Si", 0.4994, 0.0024, 0.9998], ["Si", 0.6677, 0.3343, 0.0017], ["Si", 0.8358, 0.6671, 0.9997], ["Si", 0.8361, 0.174, 0.999], ["C", 0.1693, 0.6697, 0.014], ["C", 0.3321, 0.9994, 0.0142], ["C", 0.1653, 0.1659, 0.0127], ["C", 0.3335, 0.5002, 0.0133], ["C", 0.4992, 0.8338, 0.0128], ["C", 0.4995, 0.333, 0.0141], ["C", 0.668, 0.6686, 0.0125], ["C", 0.8347, 0.0041, 0.0131], ["C", 0.6664, 0.1677, 0.014], ["C", 0.8348, 0.5007, 0.0142], ["C", 0.9994, 0.8334, 0.0139], ["C", 0.003, 0.3358, 0.0145], ["Si", 0.1677, 0.6676, 0.0559], ["Si", 0.3329, 0.9996, 0.0558], ["Si", 0.1659, 0.1663, 0.0553], ["Si", 0.3332, 0.5001, 0.0555], ["Si", 0.4996, 0.8331, 0.0552], ["Si", 0.4996, 0.3329, 0.056], ["Si", 0.6671, 0.6674, 0.0552], ["Si", 0.8336, 0.0008, 0.0551], ["Si", 0.6665, 0.1665, 0.0558], ["Si", 0.8336, 0.5001, 0.0561], ["Si", 0.9997, 0.8334, 0.0556], ["Si", 0.0006, 0.3333, 0.0559], ["C", 0.1667, 0.5, 0.0697], ["C", 0.3333, 0.8333, 0.0697], ["C", 0.1667, 1.0, 0.0697], ["C", 0.3333, 0.3333, 0.0697], ["C", 0.5, 0.6667, 0.0697], ["C", 0.5, 0.1667, 0.0697], ["C", 0.6667, 0.5, 0.0697], ["C", 0.8333, 0.8333, 0.0697], ["C", 0.6667, 1.0, 0.0697], ["C", 0.8333, 0.3333, 0.0697], ["C", 0.0, 0.6667, 0.0697], ["C", 0.0, 0.1667, 0.0697], ["Si", 0.1667, 0.5, 0.1117], ["Si", 0.3333, 0.8333, 0.1117], ["Si", 0.1667, 1.0, 0.1117], ["Si", 0.3333, 0.3333, 0.1117], ["Si", 0.5, 0.6667, 0.1117], ["Si", 0.5, 0.1667, 0.1117], ["Si", 0.6667, 0.5, 0.1117], ["Si", 0.8333, 0.8333, 0.1117], ["Si", 0.6667, 1.0, 0.1117], ["Si", 0.8333, 0.3333, 0.1117], ["Si", 0.0, 0.6667, 0.1117], ["Si", 0.0, 0.1667, 0.1117], ["C", 0.1667, 0.6667, 0.1256], ["C", 0.3333, 0.0, 0.1256], ["C", 0.1667, 0.1667, 0.1256], ["C", 0.3333, 0.5, 0.1256], ["C", 0.5, 0.8333, 0.1256], ["C", 0.5, 0.3333, 0.1256], ["C", 0.6667, 0.6667, 0.1256], ["C", 0.8333, 0.0, 0.1256], ["C", 0.6667, 0.1667, 0.1256], ["C", 0.8333, 0.5, 0.1256], ["C", 0.0, 0.8333, 0.1256], ["C", 0.0, 0.3333, 0.1256], ["Si", 0.1667, 0.6667, 0.1675], ["Si", 0.3333, 0.0, 0.1675], ["Si", 0.1667, 0.1667, 0.1675], ["Si", 0.3333, 0.5, 0.1675], ["Si", 0.5, 0.8333, 0.1675], ["Si", 0.5, 0.3333, 0.1675], ["Si", 0.6667, 0.6667, 0.1675], ["Si", 0.8333, 0.0, 0.1675], ["Si", 0.6667, 0.1667, 0.1675], ["Si", 0.8333, 0.5, 0.1675], ["Si", 0.0, 0.8333, 0.1675], ["Si", 0.0, 0.3333, 0.1675], ["C", 1.0, 0.5, 0.1813], ["C", 0.1667, 0.8333, 0.1813], ["C", 0.0, 0.0, 0.1813], ["C", 0.1667, 0.3333, 0.1813], ["C", 0.3333, 0.6667, 0.1813], ["C", 0.3333, 0.1667, 0.1813], ["C", 0.5, 0.5, 0.1813], ["C", 0.6667, 0.8333, 0.1813], ["C", 0.5, 1.0, 0.1813], ["C", 0.6667, 0.3333, 0.1813], ["C", 0.8333, 0.6667, 0.1813], ["C", 0.8333, 0.1667, 0.1813], ["Si", 1.0, 0.5, 0.2233], ["Si", 0.1667, 0.8333, 0.2233], ["Si", 0.0, 0.0, 0.2233], ["Si", 0.1667, 0.3333, 0.2233], ["Si", 0.3333, 0.6667, 0.2233], ["Si", 0.3333, 0.1667, 0.2233], ["Si", 0.5, 0.5, 0.2233], ["Si", 0.6667, 0.8333, 0.2233], ["Si", 0.5, 1.0, 0.2233], ["Si", 0.6667, 0.3333, 0.2233], ["Si", 0.8333, 0.6667, 0.2233], ["Si", 0.8333, 0.1667, 0.2233], ["C", 0.1667, 0.6667, 0.2373], ["C", 0.3333, 0.0, 0.2373], ["C", 0.1667, 0.1667, 0.2373], ["C", 0.3333, 0.5, 0.2373], ["C", 0.5, 0.8333, 0.2373], ["C", 0.5, 0.3333, 0.2373], ["C", 0.6667, 0.6667, 0.2373], ["C", 0.8333, 0.0, 0.2373], ["C", 0.6667, 0.1667, 0.2373], ["C", 0.8333, 0.5, 0.2373], ["C", 0.0, 0.8333, 0.2373], ["C", 0.0, 0.3333, 0.2373], ["H", 0.1667, 0.6667, 0.261], ["H", 0.3333, 0.0, 0.261], ["H", 0.1667, 0.1667, 0.261], ["H", 0.3333, 0.5, 0.261], ["H", 0.5, 0.8333, 0.261], ["H", 0.5, 0.3333, 0.261], ["H", 0.6667, 0.6667, 0.261], ["H", 0.8333, 0.0, 0.261], ["H", 0.6667, 0.1667, 0.261], ["H", 0.8333, 0.5, 0.261], ["H", 0.0, 0.8333, 0.261], ["H", 0.0, 0.3333, 0.261], ["O", 0.4213, 0.1504, 0.9105], ["O", 0.4959, 0.4859, 0.9635], ["O", 0.584, 0.6166, 0.7846], ["Hf", 0.8738, 0.0375, 0.6717], ["Sr", 0.5151, 0.7159, 0.6828], ["Sr", 0.6974, 0.0407, 0.93], ["O", 0.6692, 0.848, 0.9628], ["O", 0.9302, 0.7727, 0.7202], ["O", 0.8312, 0.8734, 0.9016], ["O", 0.1574, 0.328, 0.6431], ["O", 0.6084, 0.3431, 0.792], ["O", 0.4999, 0.007, 0.644], ["O", 0.1509, 0.6513, 0.8402], ["O", 0.3247, 0.1644, 0.6441], ["O", 0.5867, 0.4522, 0.8469], ["O", 0.4209, 0.2669, 0.6999], ["Sr", 0.0124, 0.156, 0.7424], ["O", 0.0143, 0.511, 0.9653], ["Hf", 0.1622, 0.4848, 0.9369], ["O", 0.2843, 0.1051, 0.8086], ["O", 0.1634, 0.8373, 0.9633], ["O", 0.3177, 0.2567, 0.8619], ["O", 0.8396, 0.1994, 0.9639], ["O", 0.4762, 0.8014, 0.7434], ["Sr", 0.5315, 0.6769, 0.9283], ["O", 0.6048, 0.5917, 0.7215], ["O", 0.6595, 0.3175, 0.6458], ["O", 0.428, 0.8778, 0.91], ["O", 0.6901, 0.3511, 0.9044], ["O", 0.0581, 0.598, 0.7809], ["O", 0.4676, 0.1083, 0.7545], ["O", 0.2562, 0.4284, 0.8343], ["Hf", 0.8558, 0.1505, 0.8171], ["O", 0.166, 0.8712, 0.757], ["O", 0.1806, 0.8118, 0.6432], ["Sr", 0.3738, 0.4852, 0.749], ["O", 0.0928, 0.1204, 0.6933], ["Hf", 0.6863, 0.5454, 0.8071], ["O", 0.8877, 0.202, 0.7001], ["O", 0.5211, 0.1275, 0.8465], ["O", 0.8218, 0.623, 0.7685], ["Sr", 0.9175, 0.5247, 0.8673], ["Hf", 0.1239, 0.4977, 0.8125], ["Sr", 0.0962, 0.8328, 0.8105], ["Hf", 0.1873, 0.205, 0.8262], ["O", 0.8283, 0.1657, 0.6439], ["Sr", 0.4019, 0.8428, 0.8599], ["O", 0.6895, 0.1151, 0.7915], ["O", 0.3185, 0.6488, 0.9619], ["O", 0.7174, 0.9748, 0.8427], ["Hf", 0.3268, 0.9586, 0.9329], ["O", 0.2888, 0.4658, 0.6987], ["O", 0.1637, 0.3394, 0.9626], ["O", 0.8522, 0.6833, 0.6447], ["Hf", 0.9687, 0.8376, 0.931], ["O", 0.8412, 0.7187, 0.8338], ["O", 0.9894, 0.4437, 0.9113], ["O", 0.3057, 0.9749, 0.6982], ["O", 0.7671, 0.9011, 0.7064], ["Hf", 0.4912, 0.1243, 0.8018], ["O", 0.9653, 0.4652, 0.6448], ["Sr", 0.0588, 0.8755, 0.6741], ["O", 0.991, 0.0474, 0.8382], ["Sr", 0.5728, 0.8223, 0.7984], ["Hf", 0.2864, 0.0674, 0.7359], ["O", 0.8926, 0.6425, 0.9094], ["O", 0.9193, 0.345, 0.8324], ["Hf", 0.7912, 0.8484, 0.8591], ["Hf", 0.4547, 0.1219, 0.6716], ["O", 0.3807, 0.8973, 0.8003], ["Sr", 0.1696, 0.6048, 0.6746], ["O", 0.4941, 0.0104, 0.9636], ["Hf", 0.519, 0.2725, 0.8741], ["Hf", 0.9849, 0.6385, 0.7402], ["Sr", 0.6229, 0.3638, 0.7382], ["Hf", 0.2929, 0.76, 0.7622], ["O", 0.4908, 0.4328, 0.9038], ["O", 0.8679, 0.4762, 0.7089], ["O", 0.0539, 0.2572, 0.7954], ["Sr", 0.6813, 0.526, 0.6755], ["O", 0.6334, 0.1961, 0.698], ["O", 0.6959, 0.8661, 0.646], ["O", 0.3579, 0.6715, 0.6432], ["O", 0.9924, 0.9808, 0.9626], ["O", 0.6696, 0.3493, 0.9641], ["Hf", 0.7621, 0.7617, 0.7423], ["Hf", 0.4963, 0.3227, 0.9399], ["O", 0.2514, 0.2177, 0.752], ["O", 0.3404, 0.1617, 0.9637], ["Hf", 0.2722, 0.305, 0.6753], ["O", 0.4761, 0.4792, 0.6468], ["O", 0.5642, 0.7002, 0.8617], ["Sr", 0.66, 0.0433, 0.7359], ["O", 0.2956, 0.5249, 0.9005], ["O", 0.3036, 0.6059, 0.786], ["O", 0.8479, 0.6591, 0.9629], ["Hf", 0.8222, 0.3127, 0.6749], ["O", 0.8043, 0.9343, 0.7684], ["Hf", 0.4036, 0.4848, 0.8686], ["O", 0.1472, 0.9099, 0.9085], ["O", 0.1717, 0.6602, 0.7259], ["O", 0.9932, 0.0066, 0.6416], ["Hf", 0.8512, 0.4806, 0.9359]]}, "definitions": "The barrier for holes is the channel's valence edge less the insulator's, and that for electrons is the insulator's conduction edge less the channel's. By our own rule, the glass's valence edge passes over one filled level for every 20 anions, which in oxides usually puts it 0.2 to 0.7 eV under the highest, and with nitrogen can put it further. Its conduction edge passes over up to as many empty levels that are spread over fewer than ten atoms.", "run_times": ["r²SCAN and HSE06 on the channel's crystal (8 atoms): 8 s on 16 vCPUs (Intel Xeon).", "melt, quench and vibrations of the glass with PET-MAD, 6 runs (104 atoms): 1,737 to 2,028 s each on 4 vCPUs (AMD EPYC).", "r²SCAN relaxation of the glass in the DFT code, 6 runs (104 atoms): 332 to 779 s each on 16 vCPUs (Intel Xeon).", "levels of the glass in the DFT code, once with HSE06 and twice with dielectric-dependent PBE0, 6 runs (104 atoms): 710 to 1,059 s each on 16 vCPUs (Intel Xeon).", "melt and quench of the insulator on the channel with PET-MAD, 10 runs (271 atoms): 1,146 to 1,581 s each on 16 vCPUs (AMD EPYC).", "r²SCAN relaxation of the stack in the DFT code, 10 runs (367 atoms): 189 to 1,115 s each on 16 vCPUs (Intel Xeon)."]}